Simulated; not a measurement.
{"what": "Modifying a surface, as before an etch: OH replaced by F, on AlN(10-10), with one OH on each top Al and one H on each top N", "coverage": "2 exchanges in the cell, which is 2.2 per nm², or 1/3 for each (1×1) cell of the unreconstructed face", "series": "The coverage changes, through 1, 2, 4 and 6 in the cell.", "method": "Plane-wave PAW DFT in our DFT code, with a smooth cutoff centred on 570 eV, a Γ-centred 2×2 mesh, a dipole correction, and Gaussian smearing of 0.02 eV, extrapolated to zero. Slabs and gases were relaxed in r²SCAN+rVV10. RPBE, rev-vdW-DF2 and HSE06 are single points on the r²SCAN+rVV10 structures and lattice, and of those only rev-vdW-DF2 has dispersion. The cell keeps the untreated lattice, so a modified layer can be strained. Energies have no zero-point, thermal or spin–orbit terms, and none is a barrier. Each slab's energy had a search for lower electronic states, spin-polarised ones included (a lighter one in HSE06). Each gas is the lowest of a few shapes, in each functional's own lowest spin, which needn't be the measured ground state.", "starting_surface": "Al₄₈H₂₄N₄₈O₁₂, over 92.6 Å². The slab was cut from the bulk crystal, with 4 bilayers and the same ending on its back. That and the lowest 2 bilayers are held. The best arrangements from annealing with the learned potential PET-MAD-S were at most 0.01 eV lower in DFT.", "search": "Basin hopping with short anneals, on the learned potentials PET-MAD-XS and PET-MAD-S (1.6), which have no spin, tried 6,080 structures, with the added atoms on the surface, in its bonds and beneath it. The lowest structures with other added elements were also tried here, first on a learned potential. The surface's own atoms could move, but none was added or lost beyond the exchange, which fixes only the net composition. A structure didn't count if a molecule had come off (but for a hydride that hydrogen bonds hold), if two like added atoms had bonded, if one lay among the held atoms, or if it stood over 6 Å above the starting top. DFT calculated 9 of them and relaxed 9, with PET-MAD-S choosing the optimiser's steps. The lowest in this cell needn't be the real surface's form, nor one that it can reach.", "known_errors": "This surface's values haven't been checked against measurements. On elemental metals, r²SCAN+rVV10 overbound 14 measured adatoms by a mean 12% of their bonds (0.41 eV), and RPBE erred by 5%. Against nine measured enthalpies of reactions among main-group gases, the bare electronic energies were off by a mean 2% (0.16 eV) in r²SCAN+rVV10, 8% in RPBE, 5% in rev-vdW-DF2 and 2% in HSE06. Against four of tungsten's fluorides, which also lack spin–orbit coupling, r²SCAN+rVV10 overbound by a mean 7% (0.9 eV). Removal energies haven't been checked against measurements, and aren't etch rates. They can jump by several eV between coverages, with how well the hole heals. Of about 1,600 whose remaining atoms another calculation also reached, a fifth were over 10% lower with the rest in its lowest known form. RPBE's removal energies can be far below the others'. In one test each on Si, TiN and HfO₂, relaxing the slabs in RPBE at its own volume raised them by 1, 5 and 19% (up to 0.65 eV), which closed under a fifth of that difference. A second search, twice as hard and from another seed, ended over 0.05 eV a cell above or below the first in 3 of 78 plain overlayers, and in 33 of 76 rebuilt layers. Those 33 differed by a median 3% of the mean reaction energy (0.04 eV), and four by over 10%. On the same structures and one k-point, VASP differed from our DFT code by a mean 0.7% in both 173 reaction energies (0.01 eV) and 100 removal energies (0.03 eV).", "lowest_structure_in_r²SCAN+rVV10": "The added atoms lie on the surface, and break none of its back bonds.", "reaction_energies_eV (negative is downhill)": [{"reaction": "OH(surface) + HF(g) → F(surface) + H₂O(g)", "mean_from_the_starting_surface": {"r²SCAN+rVV10": -0.46, "RPBE": -0.53, "rev-vdW-DF2": -0.42, "HSE06": -0.48}, "methods_on_its_sign": "they agree, but in r²SCAN+rVV10 the starting surface's own lower form could account for its being downhill", "mean_from_1_to_2_in_the_cell": {"r²SCAN+rVV10": -0.48, "RPBE": -0.55, "rev-vdW-DF2": -0.44, "HSE06": -0.5}}, {"reaction": "OH(surface) + 1/2 F₂(g) → F(surface) + 1/2 O₂(g) + 1/2 H₂(g)", "mean_from_the_starting_surface": {"r²SCAN+rVV10": -0.79, "RPBE": -0.86, "rev-vdW-DF2": -0.71, "HSE06": -0.77}, "methods_on_its_sign": "they agree"}], "the_modified_layer": {"about": "All in r²SCAN+rVV10, as means over each group. For the surface's own atoms, two numbers are the values before and after the modification. Bonds are judged by distance. A back bond joins two of the starting surface's atoms, other than H and terminal groups, and counts as broken once it's 25% longer or another atom has gone into it. ICOHP (more negative for a stronger covalent bond, and not a bond energy) and the bond order ICOBI come from our DFT code's own, still provisional projection, and compare only between bonds of the same elements. Bader's charges are left out where their basins are in doubt. Löwdin's depend on the projection, and show only trends.", "added_atoms": [{"atoms": "2 F, bonded to 1 Al", "height_over_those_Å": 1.58, "Bader_charge_e": -0.89, "Löwdin_charge_e": -0.54, "F–Al": {"length_Å": 1.674, "ICOHP_eV": -7.57, "ICOBI": 0.6}}], "lowest_and_highest_added_atom_over_the_starting_top_Å": [-0.6, -0.6], "mean_distance_to_the_nearest_like_added_atom_Å": {"F": 3.18}, "the_surface's_atoms": [{"atoms": "2 Al, bonded to 1 F of the added atoms", "rise_Å": -0.02, "Bader_charge_e": [2.52, 2.53], "change_of_Löwdin_charge_e": 0.06, "back_bonds_an_atom": {"before": 3.0, "kept": 3.0}, "kept_back_bonds": {"to": "N", "length_Å": [1.893, 1.886], "ICOHP_eV": [-5.43, -5.49], "ICOBI": [0.576, 0.583]}}], "broken_back_bonds_in_the_cell": 0}, "levels_eV": {"about": "The edges are the highest filled and lowest empty levels on the mesh, from the vacuum over the top face. The whole slab's are often states of its untreated back, so the upper half's take only levels with a third or more of their weight above about the starting slab's middle, and can jump by 1 eV or more as a level crosses that share. They are a thin slab's, which may be surface states, and aren't the bulk's ionisation energy or electron affinity.", "edges": {"r²SCAN+rVV10": {"before": {"whole_slab": [-6.93, -1.84], "upper_half": [-6.93, -1.84]}, "after": {"whole_slab": [-7.4, -2.28], "upper_half": [-7.4, -2.28]}}, "HSE06": {"before": {"whole_slab": [-7.52, -1.68], "upper_half": [-7.52, -1.68]}, "after": {"whole_slab": [-8.01, -2.13], "upper_half": [-8.01, -2.13]}}}, "rise_of_the_vacuum_level_over_the_held_atoms'_potential": {"r²SCAN+rVV10": 0.47, "RPBE": 0.46, "rev-vdW-DF2": 0.46, "HSE06": 0.49}}, "other_structures": {"others_that_r²SCAN+rVV10_relaxed_to_within_0.01_to_0.2_eV_a_cell": 4, "some_with_other_sites_or_bonds (which needn't be the next lowest)": [{"r²SCAN+rVV10_energy_above_this_one_eV_a_cell": 1.27, "added_atoms": "2 F bonded to 1 Al. Broken bonds of the surface's own: 2. New ones: 2."}]}, "structure": {"about": "Relaxed in r²SCAN+rVV10, in Cartesian Å, and without its 90 deepest atoms.", "cell": [[10.556, 0.0, 0.0], [-4.685, 8.773, 0.0], [0.0, 0.0, 33.0]], "added": ["F 3.07 3.83 14.73", "F 5.90 5.29 14.72"], "others": ["H 0.97 2.72 15.40", "H 8.90 1.25 15.33", "H 1.55 8.60 15.30", "H -1.05 7.17 15.25", "O 8.20 0.86 14.79", "O 0.83 8.20 14.79", "O 0.36 2.30 14.79", "O -1.78 6.75 14.78", "H 4.22 1.97 14.05", "H 6.96 3.44 14.05", "H 4.60 7.84 14.04", "H 1.46 0.52 14.03", "H 1.86 6.38 14.03", "H -0.88 4.94 14.02", "Al -2.12 7.29 13.18", "Al 8.03 1.44 13.17", "Al 0.20 2.90 13.17", "Al 0.61 8.75 13.17", "Al 5.68 5.83 13.15", "Al 2.93 4.36 13.14", "N 7.13 3.12 13.09", "N 4.39 1.66 13.09", "N 4.79 7.49 13.09", "N 1.66 0.18 13.09", "N 2.06 6.03 13.08", "N -0.68 4.58 13.08", "N -3.23 6.06 12.26", "N 9.66 1.67 12.25", "N 4.57 4.59 12.25", "N 6.93 0.22 12.24", "Al -0.01 0.02 12.24", "Al -2.35 4.41 12.24", "Al 5.47 2.94 12.24", "N 1.84 3.13 12.24", "Al 3.12 7.33 12.24", "Al 2.72 1.48 12.24", "N -0.49 7.53 12.23", "Al 0.38 5.87 12.23"]}, "run_times": ["r²SCAN+rVV10 relaxation of the starting surface in our DFT code, with other functionals' single points (132 atoms): 352 s on 16 vCPUs (AMD EPYC).", "r²SCAN+rVV10 relaxations of a gas in our DFT code, with other functionals' single points, 5 runs (2 to 3 atoms): 29 to 1,851 s each on 8 vCPUs (AMD EPYC).", "relaxations with the treatment undone, on the learned potential PET-MAD-S (1.6): 521 s on 16 vCPUs (Intel Xeon).", "HSE06 single points in our DFT code, from r²SCAN+rVV10's states, 2 runs (130 to 132 atoms): 659 to 1,132 s each on 32 vCPUs (AMD EPYC 9755, Intel Xeon).", "basin hopping on the learned potentials PET-MAD-XS and PET-MAD-S (1.6), 2 runs (130 atoms): 1,251 to 1,684 s each on 16 vCPUs (Intel Xeon).", "r²SCAN+rVV10 relaxations of a coverage's candidates in our DFT code, with other functionals' single points (130 atoms): 1,834 s on 16 vCPUs (Intel Xeon).", "relaxations with a learned potential, and not DFT, 2 runs (130 atoms): 1 s each on one shared H100.", "a look for atoms to remove, on the learned potential PET-MAD-S (1.6): 3 s on 16 vCPUs (Intel Xeon)."]}